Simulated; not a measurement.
{"film": "amorphous In–Zn oxide (In:Zn = 5:1)", "defect": "an oxygen vacancy", "method": "Plane-wave PAW DFT in VASP 6.6.1, with the potentials In_d, Ga_d_GW, Zn, O and H, at 450 eV, in a periodic amorphous cell of about 72 metal atoms, made self-consistent at the one k-point (¼, ¼, ¼). Each run begins with a rough one in PBEsol, which in a charged cell gives a BRMIX warning, as it starts from neutral atoms. Every run is a single point at a structure that r²SCAN relaxed in our DFT code, in a cell that a learned potential had quenched. A defect's structure is a minimum from a search about one site. It needn't be the lowest there, nor its charge the stable one. The cell has one defect for about 100 O, and a uniform background cancels any charge. Its O are matched to the perfect film's by the least movement, which also names any vacant site, and a distance from the defect is from the nearest of that site and its H. The O K edge is the absorption of X-rays by one O's 1s electron, in the dipole approximation, as the mean of three polarisations. The cell is made self-consistent, without spin, with a whole 1s electron or half of one taken from that O and from the cell, in the meta-GGA r²SCAN or LAK. With that density held, the empty levels are found at four special k-points. A line's energy is its level, plus the cost in total energy of the whole hole in the same functional, plus one constant for each method, which puts crystalline ZnO's highest peak at 537.6 eV, the median of seven published spectra, which span 1.1 eV. Lines are Gaussians, 1 eV wide at half height, and there are no vibrations or excitations of a second electron. Everything is for 528 to 548 eV. The edge is where the cross-section first reaches 0.25 Mb, the mean energy is weighted by it, and a peak is a maximum that stands out by 3% of the highest. An initial-state shift is the depth of r²SCAN's 1s level with no hole, less the mean in the perfect cell. For that, the levels of the half of the atoms that lie furthest from the defect are aligned with the perfect cell's. The O is the hydroxyl's, or at a vacancy the one within 4 Å whose level the vacancy changes most, up or down. It's compared with the O at the same site of the perfect film. A film's spectrum would be the mean over all its O. The initial-state shifts aren't corrected for the charged defect's periodic images or background. In, Ga and Zn count as bonded to O within 2.65, 2.35 and 2.5 Å, and to H within 2.45, 2.2 and 2.25, and H to O within 1.3.", "film's_making": "The film is modelled by 7 cubic, periodic and stoichiometric cells of 174 atoms, with no surface and no hydrogen of their own. A learned potential cooled each from a melt, at 30 K/ps from 1,900 to 700 K, at no pressure. Most compositions were cooled more slowly, but those like this one then tend to crystallise. 1 more of this film's cells was dropped for beginning to crystallise. r²SCAN relaxed the cells to zero pressure, though a cube keeps a shear stress of about 1 GPa, and aged them: it put a vacancy (neutral, and +2) or a proton at each O, or a hydride beside each metal atom, relaxed, undid that and relaxed again, and kept any form that was over 0.04 eV lower with no O–O or metal–metal bond. A wider search can still find lower ones. A sputtered or ALD film isn't made so, and its structure may differ.", "known_errors": "At three sites in r²SCAN with a whole hole, a 3×3×3 mesh in place of the four k-points changed the cross-section by 1% on average, and moved the edge and peaks by at most 0.1 eV, though a faint peak can come or go. No larger cell was tried, and no second code has repeated a spectrum.", "lab_check": "Six measured peaks of crystalline β-Ga₂O₃, In₂O₃ and Mg(OH)₂ were compared with our nearest ones. On the scale that we had fixed beforehand, from the highest peaks of ZnO and MgO, r²SCAN's with a whole hole were 1.0 eV off on average, or 30% of the peaks' spacing, which misses our bar of 15%. That matched different peaks of MgO, so after seeing the spectra we set the scale here on ZnO alone. On it the miss is 0.5 eV (15%) with a whole hole in either functional, which is no fresh test. Half a hole does as well on the oxides, but gives no separate first peak in the hydroxide. The heights weren't checked, and we found no measured spectrum of a film like these or of a defect.", "series": "O K edges: oxygen vacancies in amorphous In–Zn oxide (In:Zn = 5:1)", "cell": {"name": "cell 7, site 123", "atoms_with_no_defect": "In60 Zn12 O102", "side_Å": 13.26, "film's_density_g/cm³": 6.63}, "charge": "+2", "metals_about_the_vacant_site_in_the_perfect_film": "In3", "atoms_within_4_Å_of_the_defect_or_described_below,_by_their_numbers_in_this_cell,_xyz_in_Å": "the vacant site: 0.00 0.00 0.00; In 33: -1.77 1.08 1.10; O 79: -0.34 -0.24 2.39; O 124: -0.05 2.27 0.95; In 10: 0.48 -1.95 1.43; O 139: -0.37 -1.19 -2.29; In 24: 0.67 0.56 -2.63; O 145: -0.59 -2.80 -0.21; O 169: -2.84 -0.52 0.32; O 114: 2.09 -2.23 0.11; In 13: -2.20 -1.88 -1.32; O 115: 2.58 0.32 -1.88; In 27: 0.94 1.50 2.72; O 110: 0.07 2.48 -2.27; O 108: -2.74 2.02 -0.56; In 47: 3.57 -0.78 -0.24; In 56: 0.93 -3.19 -1.67", "about_this_form": ["The perfect film here is a lower form of the cell, to which the search for this defect led."], "O": "atom 79", "is": "the most changed O within 4 Å", "neighbours_(and_how_many_O_each_metal_has)": "In at 2.12 Å (5 O), In at 2.19 Å (4 O), In at 2.33 Å (5 O), Zn at 2.37 Å (4 O)", "from_the_defect_Å": 2.43, "in_the_perfect_film": "In at 2.14 Å (4 O), In at 2.21 Å (6 O), Zn at 2.28 Å (4 O), In at 2.33 Å (5 O)", "moved_from_there_Å": 0.69, "initial-state_shift_in_r²SCAN_eV": 1.4, "of_which_the_change_from_the_perfect_film_eV": 0.58, "absorption_in_the_perfect_film": {"cross-section_in_Mb_at_every_0.5_eV_from_528_eV": {"r²SCAN, whole hole": "0.00 0.00 0.00 0.00 0.03 0.10 0.25 0.52 0.86 1.02 1.02 0.97 0.92 0.76 0.56 0.48 0.47 0.57 0.68 0.63 0.51 0.47 0.49 0.47 0.46 0.46 0.44 0.39 0.35 0.34 0.34 0.33 0.34 0.36 0.41 0.46 0.50 0.51 0.48 0.42 0.39", "r²SCAN, half a hole": "0.00 0.00 0.00 0.01 0.05 0.15 0.34 0.62 0.89 1.05 1.13 1.18 1.12 0.93 0.72 0.57 0.58 0.77 0.88 0.76 0.65 0.63 0.59 0.56 0.58 0.57 0.52 0.46 0.43 0.41 0.39 0.39 0.40 0.42 0.47 0.52 0.56 0.57 0.52 0.47 0.42", "LAK, whole hole": "0.00 0.00 0.00 0.01 0.05 0.13 0.28 0.57 0.90 0.99 0.96 0.94 0.90 0.73 0.54 0.47 0.46 0.55 0.63 0.58 0.47 0.43 0.46 0.45 0.44 0.44 0.43 0.40 0.36 0.33 0.34 0.34 0.35 0.37 0.41 0.47 0.50 0.49 0.45 0.40 0.37"}, "peaks_in_eV_(and_Mb)": {"r²SCAN, whole hole": "532.7 (1.02), 537.1 (0.68), 546.3 (0.51)", "r²SCAN, half a hole": "533.5 (1.18), 536.9 (0.88), 546.3 (0.58)", "LAK, whole hole": "532.4 (0.99), 537.0 (0.63), 546.1 (0.50)"}, "edge_eV": {"r²SCAN, whole hole": 531.0, "r²SCAN, half a hole": 530.79, "LAK, whole hole": 530.94}, "mean_energy_eV": {"r²SCAN, whole hole": 538.2, "r²SCAN, half a hole": 538.15, "LAK, whole hole": 538.16}}, "absorption_with_the_defect": {"cross-section_in_Mb_at_every_0.5_eV_from_528_eV": {"r²SCAN, whole hole": "0.00 0.00 0.00 0.00 0.02 0.09 0.17 0.40 0.97 1.28 1.14 1.01 0.94 0.83 0.68 0.61 0.61 0.56 0.44 0.40 0.42 0.41 0.38 0.38 0.36 0.35 0.37 0.38 0.36 0.33 0.34 0.40 0.42 0.39 0.36 0.34 0.32 0.31 0.34 0.39 0.44", "r²SCAN, half a hole": "0.00 0.00 0.00 0.01 0.05 0.13 0.27 0.55 0.96 1.22 1.27 1.26 1.21 1.03 0.93 0.88 0.83 0.68 0.56 0.55 0.53 0.50 0.50 0.47 0.44 0.46 0.46 0.43 0.38 0.38 0.45 0.48 0.46 0.42 0.38 0.35 0.34 0.35 0.38 0.43 0.49", "LAK, whole hole": "0.00 0.00 0.00 0.00 0.04 0.12 0.18 0.48 1.09 1.24 1.04 0.96 0.91 0.78 0.66 0.63 0.60 0.52 0.39 0.37 0.39 0.39 0.37 0.37 0.35 0.34 0.36 0.37 0.36 0.34 0.34 0.39 0.41 0.38 0.34 0.33 0.32 0.31 0.34 0.39 0.44"}, "peaks_in_eV_(and_Mb)": {"r²SCAN, whole hole": "532.5 (1.28), 543.9 (0.42)", "r²SCAN, half a hole": "532.8 (1.27), 543.5 (0.48)", "LAK, whole hole": "532.3 (1.26), 541.4 (0.37), 543.9 (0.41)"}, "edge_eV": {"r²SCAN, whole hole": 531.27, "r²SCAN, half a hole": 530.95, "LAK, whole hole": 531.2}, "mean_energy_eV": {"r²SCAN, whole hole": 537.76, "r²SCAN, half a hole": 537.66, "LAK, whole hole": 537.71}}, "change_from_the_perfect_film_eV": {"edge": {"r²SCAN, whole hole": 0.26, "r²SCAN, half a hole": 0.15, "LAK, whole hole": 0.27}, "mean energy": {"r²SCAN, whole hole": -0.43, "r²SCAN, half a hole": -0.48, "LAK, whole hole": -0.45}}, "run_times": ["r²SCAN ground state, with core levels and field gradients, in VASP, 2 runs (173 to 174 atoms): 502 to 725 s each on 16 vCPUs (AMD EPYC, Intel Xeon).", "r²SCAN single point with a core hole, and its absorption at that density, in VASP, 2 runs (173 to 174 atoms): 1,843 to 2,633 s each on 16 vCPUs (Intel Xeon).", "r²SCAN single point with half a core hole, and its absorption at that density, in VASP, 2 runs (173 to 174 atoms): 1,431 to 2,445 s each on 16 vCPUs (Intel Xeon).", "LAK single point with a core hole, and its absorption at that density, in VASP, 2 runs (173 to 174 atoms): 1,873 to 2,215 s each on 16 vCPUs (AMD EPYC, Intel Xeon).", "LAK ground state, with core levels and field gradients, in VASP, 2 runs (173 to 174 atoms): 602 to 804 s each on 16 vCPUs (Intel Xeon)."]}